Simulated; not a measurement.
{"formula": "NiSiSe3", "space_group": "C2/m", "property": "effective masses", "method": {"name": "r²SCAN+rVV10 without spin–orbit coupling or phonons, as the bare bands' conductivity masses, averaged over each edge's carriers at 300 K", "program": "The DFT code and BoltzTraP2 26.3.1"}, "notes": ["A carrier's mass is the harmonic mean over directions.", "The distance to the next band is the least at one k-point, among the states within 0.1 eV of the edge.", "Coordinates of k are in the reciprocal axes of the conventional cell."], "caution": "Some of these results are doubtful; see the notes after them.", "structure": {"cell": {"a": 14.608, "b": 3.471, "c": 9.263, "beta": 104.57}, "sites": [["Ni", "4i", 0.1121, 0, 0.4678], ["Si", "4i", 0.414, 0, 0.2052], ["Se", "4i", 0.1286, 0, 0.9575], ["Se", "4i", 0.3215, 0, 0.3716], ["Se", "4i", 0.425, 0, 0.703]], "relaxed_in": "r²SCAN+rVV10", "starting_structure": "a calculated one from the Alexandria database"}, "values": {"electron_mass_mₑ": 0.59, "electron_masses_by_direction_mₑ": {"along b": 0.4, "at 9° from the normal to the ab plane": 0.48, "at 9° from a": 2.0}, "electron_density_of_states_mass_mₑ": 1.1, "effective_density_of_conduction_states_at_300_K_per_cm3": 2.7e+19, "conduction_bottom_at": "near k = (0, 0.23, 0.5)", "distance_to_the_next_conduction_band_eV": 0.2, "hole_mass_mₑ": 3.2, "hole_masses_by_direction_mₑ": {"at 16° from a": 1.4, "along b": 7.9, "at 16° from the normal to the ab plane": 8.4}, "hole_density_of_states_mass_mₑ": 6.1, "effective_density_of_valence_states_at_300_K_per_cm3": 3.8e+20, "valence_top_at": "near k = (0.33, 0, −0.53)", "distance_to_the_next_valence_band_eV": 0.05}, "ground_state": {"method": "r²SCAN+rVV10", "program": "dft", "energy_above_hull_meV_per_atom": 56, "magnetic_order": "none"}, "notes_on_the_results": {"notes": ["HSE06 puts the valence top at Γ, so the holes' masses may differ from these.", "The gap of these bands, 0.85 eV, is well under HSE06's with spin–orbit coupling, 2.00, but HSE06 can overstate the gaps of such compounds, so either may be the nearer.", "The remaining notes are on the crystal's structure and ground state.", "The crystal's relaxation moved far from the starting structure.", "At its size, the gap in r²SCAN+rVV10 is typically 20 to 40% too narrow, by our tests, and can be under half the real one."], "on_the_method": {"known_error": "We have no test on bands as narrow as its holes', whose masses depend strongly on the functional, and whose real carriers often hop as small polarons."}}, "run_times": {"this_property": ["r²SCAN+rVV10 single point with band energies, 5 runs (10 atoms, 120 k-points): from 9 s (bands at 69 k-points) to 21 s (bands at 320 k-points) on 16 vCPUs (AMD EPYC), summing to 68 s.", "r²SCAN+rVV10 single point with band energies (10 atoms, 120 k-points, bands at 2 k-points): 14 s on 4 vCPUs (AMD EPYC).", "BoltzTraP2, band interpolation and Boltzmann transport (10 atoms, 5 bands, 555 irreducible k-points): 6 s on 4 vCPUs (Intel Xeon).", "Together these used 19 vCPU-minutes."]}}